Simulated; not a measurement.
{"material": "amorphous Nb₀.₈B₀.₂O₂.₃ on GaN", "family": "amorphous insulators on GaN and silicon carbide", "design": {"channel": "GaN", "host": "Nb", "guest": "B", "share": 0.2, "nitrogen": 0}, "what": "one periodic stack of amorphous Nb₀.₈B₀.₂O₂.₃ and GaN(0001), with two interfaces", "formula": "Ga120Nb27B7H18N120O87", "method": "Quenched from the melt with the learned potential PET-MAD, and partly relaxed in r²SCAN with the channel's inner planes held. The barriers use this stack's line-up, HSE06 edges for the channel, and dielectric-dependent PBE0 edges for the vibrating glass. The channel is two mirrored halves, whose backs are capped with hydrogen and face each other across a gap.", "check_against_measurements": {"summary": "Barriers for holes were compared with 18 photoemission values from three groups, mostly of simple oxides on GaN. A change of insulator within one group's values was 0.63 eV off, against 1.03 eV for predicting no change, but among the metal oxides alone it was hardly better than predicting no change. Barriers for electrons failed the same check (1.6 eV off, no better than no change), and oxynitrides, the interface's own dipole and the other properties are unchecked.", "properties": {"barrier for holes": {"bar": "missed, with an error in a change of 0.63 eV, where 0.5 was allowed and predicting no change gives 1.03", "least_change_taken_as_resolved": "0.65 eV"}}, "failed": {"barrier for electrons": "an error in a change of 1.63 eV, against a bar of 0.50 and 1.60 for predicting no change"}}, "known_limit": "Against 12 measured cases on GaN and SiC, ten of this method's conduction edges were within about 0.8 eV, as often high as low. MgO's was about 3 eV too low, and that of an oxide of Al and Ti 1.5 eV too high. So a change in the barrier for electrons between insulators was no better than predicting none.", "caveats": ["By our own rule, a cell is partly crystallised if its cations' strongest Bragg peak is over half a perfect crystal's. Glassy ones have 0.15 to 0.4 of it, and some lie between.", "The hybrid's gaps of these glasses can miss those of real films by about 2 eV either way. Silica's is 9.9 eV against a measured 8.9 (Afanas'ev and Stesmans, 2000), and MgO's barriers on GaN are 2.3 eV for holes and 0.1 for electrons, against a measured 1.2 and 2.8 (Supardan and colleagues, 2019)."], "quench_ps": 13.8, "partly_crystallised": false, "strongest_bragg_peak_of_the_cations": 0.205, "barriers_ev": {"electrons": 0.581, "holes": 1.394}, "r2scan_gap_at_one_k_point_ev": 0.105, "largest_force_left_ev_angstrom": 0.066, "structure_from_learned_potential": {"lattice_angstrom": [[9.567, 5.524, 0.0], [-9.567, 5.524, 0.0], [0.0, 0.0, 53.498]], "sites_fractional": [["Ga", 0.0031, 0.5069, 0.5244], ["Ga", 0.1718, 0.8401, 0.5263], ["Ga", 0.0031, 0.0042, 0.5249], ["Ga", 0.1684, 0.3428, 0.524], ["Ga", 0.3371, 0.6726, 0.5245], ["Ga", 0.3368, 0.1639, 0.5256], ["Ga", 0.4971, 0.4942, 0.5247], ["Ga", 0.6728, 0.8354, 0.5237], ["Ga", 0.5017, 0.9939, 0.5255], ["Ga", 0.6728, 0.3354, 0.5243], ["Ga", 0.838, 0.6711, 0.524], ["Ga", 0.8377, 0.169, 0.5239], ["N", 0.1717, 0.6749, 0.5126], ["N", 0.338, 0.0011, 0.5129], ["N", 0.173, 0.1736, 0.514], ["N", 0.3372, 0.5053, 0.5126], ["N", 0.5058, 0.8323, 0.5119], ["N", 0.5021, 0.3299, 0.5129], ["N", 0.6652, 0.6618, 0.5132], ["N", 0.8379, 0.0031, 0.5116], ["N", 0.6671, 0.1641, 0.5135], ["N", 0.8365, 0.5046, 0.5119], ["N", 0.0065, 0.8396, 0.5125], ["N", 0.0005, 0.3391, 0.5118], ["Ga", 0.1674, 0.6683, 0.4763], ["Ga", 0.3337, 0.9997, 0.4764], ["Ga", 0.1677, 0.1675, 0.4766], ["Ga", 0.334, 0.5012, 0.476], ["Ga", 0.5007, 0.8332, 0.4759], ["Ga", 0.5002, 0.3324, 0.4762], ["Ga", 0.6663, 0.6657, 0.4763], ["Ga", 0.8341, 0.0005, 0.4757], ["Ga", 0.6663, 0.1657, 0.4765], ["Ga", 0.8341, 0.5008, 0.4759], ["Ga", 0.0016, 0.8344, 0.4762], ["Ga", 0.9998, 0.3343, 0.4758], ["N", 0.0, 0.5, 0.464], ["N", 0.1667, 0.8333, 0.464], ["N", 0.0, 0.0, 0.464], ["N", 0.1667, 0.3333, 0.464], ["N", 0.3333, 0.6667, 0.464], ["N", 0.3333, 0.1667, 0.464], ["N", 0.5, 0.5, 0.464], ["N", 0.6667, 0.8333, 0.464], ["N", 0.5, 0.0, 0.464], ["N", 0.6667, 0.3333, 0.464], ["N", 0.8333, 0.6667, 0.464], ["N", 0.8333, 0.1667, 0.464], ["Ga", 0.0, 0.5, 0.4274], ["Ga", 0.1667, 0.8333, 0.4274], ["Ga", 0.0, 0.0, 0.4274], ["Ga", 0.1667, 0.3333, 0.4274], ["Ga", 0.3333, 0.6667, 0.4274], ["Ga", 0.3333, 0.1667, 0.4274], ["Ga", 0.5, 0.5, 0.4274], ["Ga", 0.6667, 0.8333, 0.4274], ["Ga", 0.5, 0.0, 0.4274], ["Ga", 0.6667, 0.3333, 0.4274], ["Ga", 0.8333, 0.6667, 0.4274], ["Ga", 0.8333, 0.1667, 0.4274], ["N", 0.1667, 0.6667, 0.4154], ["N", 0.3333, 1.0, 0.4154], ["N", 0.1667, 0.1667, 0.4154], ["N", 0.3333, 0.5, 0.4154], ["N", 0.5, 0.8333, 0.4154], ["N", 0.5, 0.3333, 0.4154], ["N", 0.6667, 0.6667, 0.4154], ["N", 0.8333, 1.0, 0.4154], ["N", 0.6667, 0.1667, 0.4154], ["N", 0.8333, 0.5, 0.4154], ["N", 0.0, 0.8333, 0.4154], ["N", 1.0, 0.3333, 0.4154], ["Ga", 0.1667, 0.6667, 0.3788], ["Ga", 0.3333, 1.0, 0.3788], ["Ga", 0.1667, 0.1667, 0.3788], ["Ga", 0.3333, 0.5, 0.3788], ["Ga", 0.5, 0.8333, 0.3788], ["Ga", 0.5, 0.3333, 0.3788], ["Ga", 0.6667, 0.6667, 0.3788], ["Ga", 0.8333, 1.0, 0.3788], ["Ga", 0.6667, 0.1667, 0.3788], ["Ga", 0.8333, 0.5, 0.3788], ["Ga", 0.0, 0.8333, 0.3788], ["Ga", 1.0, 0.3333, 0.3788], ["N", 0.0, 0.5, 0.3669], ["N", 0.1667, 0.8333, 0.3669], ["N", 0.0, 0.0, 0.3669], ["N", 0.1667, 0.3333, 0.3669], ["N", 0.3333, 0.6667, 0.3669], ["N", 0.3333, 0.1667, 0.3669], ["N", 0.5, 0.5, 0.3669], ["N", 0.6667, 0.8333, 0.3669], ["N", 0.5, 0.0, 0.3669], ["N", 0.6667, 0.3333, 0.3669], ["N", 0.8333, 0.6667, 0.3669], ["N", 0.8333, 0.1667, 0.3669], ["Ga", 0.0, 0.5, 0.3303], ["Ga", 0.1667, 0.8333, 0.3303], ["Ga", 0.0, 0.0, 0.3303], ["Ga", 0.1667, 0.3333, 0.3303], ["Ga", 0.3333, 0.6667, 0.3303], ["Ga", 0.3333, 0.1667, 0.3303], ["Ga", 0.5, 0.5, 0.3303], ["Ga", 0.6667, 0.8333, 0.3303], ["Ga", 0.5, 0.0, 0.3303], ["Ga", 0.6667, 0.3333, 0.3303], ["Ga", 0.8333, 0.6667, 0.3303], ["Ga", 0.8333, 0.1667, 0.3303], ["N", 0.1667, 0.6667, 0.3183], ["N", 0.3333, 1.0, 0.3183], ["N", 0.1667, 0.1667, 0.3183], ["N", 0.3333, 0.5, 0.3183], ["N", 0.5, 0.8333, 0.3183], ["N", 0.5, 0.3333, 0.3183], ["N", 0.6667, 0.6667, 0.3183], ["N", 0.8333, 1.0, 0.3183], ["N", 0.6667, 0.1667, 0.3183], ["N", 0.8333, 0.5, 0.3183], ["N", 0.0, 0.8333, 0.3183], ["N", 1.0, 0.3333, 0.3183], ["H", 0.3333, 1.0, 0.2992], ["H", 0.1667, 0.1667, 0.2992], ["H", 0.3333, 0.5, 0.2992], ["H", 0.5, 0.8333, 0.2992], ["H", 0.6667, 0.6667, 0.2992], ["H", 0.6667, 0.1667, 0.2992], ["H", 0.8333, 0.5, 0.2992], ["H", 0.0, 0.8333, 0.2992], ["H", 1.0, 0.3333, 0.2992], ["Ga", 0.9945, 0.4983, 0.0007], ["Ga", 0.1626, 0.837, 0.9999], ["Ga", 0.9983, 0.0038, 0.0022], ["Ga", 0.1664, 0.3351, 0.0004], ["Ga", 0.3332, 0.6715, 0.001], ["Ga", 0.3269, 0.1641, 0.9991], ["Ga", 0.4971, 0.5039, 0.0009], ["Ga", 0.6704, 0.8385, 0.9988], ["Ga", 0.5024, 0.0091, 0.9997], ["Ga", 0.6697, 0.3331, 0.0013], ["Ga", 0.8319, 0.6694, 0.0006], ["Ga", 0.8362, 0.168, 0.0004], ["N", 0.1629, 0.6685, 0.0111], ["N", 0.3322, 0.001, 0.0118], ["N", 0.1669, 0.1711, 0.0129], ["N", 0.332, 0.5031, 0.0126], ["N", 0.503, 0.84, 0.0105], ["N", 0.4987, 0.3336, 0.0099], ["N", 0.6646, 0.6698, 0.012], ["N", 0.8302, 0.0004, 0.0128], ["N", 0.6707, 0.169, 0.0129], ["N", 0.83, 0.503, 0.0125], ["N", 0.9958, 0.8341, 0.0127], ["N", 0.0007, 0.3348, 0.0122], ["Ga", 0.1659, 0.6671, 0.0482], ["Ga", 0.3332, 0.0001, 0.0483], ["Ga", 0.1671, 0.1676, 0.0489], ["Ga", 0.3329, 0.5001, 0.0488], ["Ga", 0.5015, 0.8349, 0.0479], ["Ga", 0.4995, 0.333, 0.048], ["Ga", 0.6669, 0.6678, 0.0485], ["Ga", 0.8325, 0.9997, 0.0489], ["Ga", 0.6675, 0.1665, 0.0489], ["Ga", 0.833, 0.5006, 0.0489], ["Ga", 0.9995, 0.8331, 0.0489], ["Ga", 0.0001, 0.3331, 0.0486], ["N", 0.0, 0.5, 0.0605], ["N", 0.1667, 0.8333, 0.0605], ["N", 0.0, 0.0, 0.0605], ["N", 0.1667, 0.3333, 0.0605], ["N", 0.3333, 0.6667, 0.0605], ["N", 0.3333, 0.1667, 0.0605], ["N", 0.5, 0.5, 0.0605], ["N", 0.6667, 0.8333, 0.0605], ["N", 0.5, 0.0, 0.0605], ["N", 0.6667, 0.3333, 0.0605], ["N", 0.8333, 0.6667, 0.0605], ["N", 0.8333, 0.1667, 0.0605], ["Ga", 0.0, 0.5, 0.0971], ["Ga", 0.1667, 0.8333, 0.0971], ["Ga", 0.0, 0.0, 0.0971], ["Ga", 0.1667, 0.3333, 0.0971], ["Ga", 0.3333, 0.6667, 0.0971], ["Ga", 0.3333, 0.1667, 0.0971], ["Ga", 0.5, 0.5, 0.0971], ["Ga", 0.6667, 0.8333, 0.0971], ["Ga", 0.5, 0.0, 0.0971], ["Ga", 0.6667, 0.3333, 0.0971], ["Ga", 0.8333, 0.6667, 0.0971], ["Ga", 0.8333, 0.1667, 0.0971], ["N", 0.1667, 0.6667, 0.1091], ["N", 0.3333, 1.0, 0.1091], ["N", 0.1667, 0.1667, 0.1091], ["N", 0.3333, 0.5, 0.1091], ["N", 0.5, 0.8333, 0.1091], ["N", 0.5, 0.3333, 0.1091], ["N", 0.6667, 0.6667, 0.1091], ["N", 0.8333, 1.0, 0.1091], ["N", 0.6667, 0.1667, 0.1091], ["N", 0.8333, 0.5, 0.1091], ["N", 0.0, 0.8333, 0.1091], ["N", 1.0, 0.3333, 0.1091], ["Ga", 0.1667, 0.6667, 0.1456], ["Ga", 0.3333, 1.0, 0.1456], ["Ga", 0.1667, 0.1667, 0.1456], ["Ga", 0.3333, 0.5, 0.1456], ["Ga", 0.5, 0.8333, 0.1456], ["Ga", 0.5, 0.3333, 0.1456], ["Ga", 0.6667, 0.6667, 0.1456], ["Ga", 0.8333, 1.0, 0.1456], ["Ga", 0.6667, 0.1667, 0.1456], ["Ga", 0.8333, 0.5, 0.1456], ["Ga", 0.0, 0.8333, 0.1456], ["Ga", 1.0, 0.3333, 0.1456], ["N", 0.0, 0.5, 0.1576], ["N", 0.1667, 0.8333, 0.1576], ["N", 0.0, 0.0, 0.1576], ["N", 0.1667, 0.3333, 0.1576], ["N", 0.3333, 0.6667, 0.1576], ["N", 0.3333, 0.1667, 0.1576], ["N", 0.5, 0.5, 0.1576], ["N", 0.6667, 0.8333, 0.1576], ["N", 0.5, 0.0, 0.1576], ["N", 0.6667, 0.3333, 0.1576], ["N", 0.8333, 0.6667, 0.1576], ["N", 0.8333, 0.1667, 0.1576], ["Ga", 0.0, 0.5, 0.1942], ["Ga", 0.1667, 0.8333, 0.1942], ["Ga", 0.0, 0.0, 0.1942], ["Ga", 0.1667, 0.3333, 0.1942], ["Ga", 0.3333, 0.6667, 0.1942], ["Ga", 0.3333, 0.1667, 0.1942], ["Ga", 0.5, 0.5, 0.1942], ["Ga", 0.6667, 0.8333, 0.1942], ["Ga", 0.5, 0.0, 0.1942], ["Ga", 0.6667, 0.3333, 0.1942], ["Ga", 0.8333, 0.6667, 0.1942], ["Ga", 0.8333, 0.1667, 0.1942], ["N", 0.1667, 0.6667, 0.2062], ["N", 0.3333, 1.0, 0.2062], ["N", 0.1667, 0.1667, 0.2062], ["N", 0.3333, 0.5, 0.2062], ["N", 0.5, 0.8333, 0.2062], ["N", 0.5, 0.3333, 0.2062], ["N", 0.6667, 0.6667, 0.2062], ["N", 0.8333, 1.0, 0.2062], ["N", 0.6667, 0.1667, 0.2062], ["N", 0.8333, 0.5, 0.2062], ["N", 0.0, 0.8333, 0.2062], ["N", 1.0, 0.3333, 0.2062], ["H", 0.3333, 1.0, 0.2252], ["H", 0.1667, 0.1667, 0.2252], ["H", 0.3333, 0.5, 0.2252], ["H", 0.5, 0.8333, 0.2252], ["H", 0.6667, 0.6667, 0.2252], ["H", 0.6667, 0.1667, 0.2252], ["H", 0.8333, 0.5, 0.2252], ["H", 0.0, 0.8333, 0.2252], ["H", 1.0, 0.3333, 0.2252], ["O", 0.0015, 0.0176, 0.5593], ["O", 0.8898, 0.0273, 0.5995], ["O", 0.9944, 0.9972, 0.8235], ["O", 0.6753, 0.5205, 0.7366], ["O", 0.5733, 0.1896, 0.9286], ["O", 0.9718, 0.8096, 0.5993], ["Nb", 0.9822, 0.6665, 0.5835], ["O", 0.1893, 0.3666, 0.9659], ["O", 0.4959, 0.5479, 0.9662], ["O", 0.6978, 0.3054, 0.9661], ["B", 0.6313, 0.6019, 0.6133], ["O", 0.2407, 0.6399, 0.6471], ["Nb", 0.914, 0.2461, 0.8826], ["O", 0.3581, 0.5776, 0.8197], ["O", 0.6618, 0.9753, 0.925], ["Nb", 0.5545, 0.3658, 0.6349], ["Nb", 0.3933, 0.051, 0.634], ["O", 0.8735, 0.1777, 0.5575], ["B", 0.8372, 0.3924, 0.9539], ["Nb", 0.0831, 0.1405, 0.8478], ["Nb", 0.1337, 0.002, 0.9472], ["O", 0.579, 0.2088, 0.639], ["O", 0.1171, 0.3178, 0.8679], ["O", 0.8135, 0.5175, 0.8885], ["O", 0.8422, 0.1461, 0.9661], ["O", 0.5394, 0.1572, 0.7041], ["O", 0.7124, 0.8441, 0.557], ["O", 0.6909, 0.7214, 0.6006], ["O", 0.3822, 0.7641, 0.9068], ["Nb", 0.5121, 0.4964, 0.733], ["O", 0.1464, 0.5411, 0.9273], ["O", 0.2811, 0.1442, 0.9657], ["O", 0.4465, 0.4229, 0.5577], ["O", 0.9592, 0.9731, 0.9259], ["O", 0.504, 0.4837, 0.6078], ["O", 0.1323, 0.8633, 0.967], ["Nb", 0.6703, 0.3748, 0.9109], ["Nb", 0.9287, 0.552, 0.8609], ["Nb", 0.8857, 0.7952, 0.8195], ["O", 0.6887, 0.5751, 0.6342], ["O", 0.3876, 0.5269, 0.9171], ["O", 0.3172, 0.0669, 0.6629], ["B", 0.4237, 0.8218, 0.5716], ["O", 0.9247, 0.188, 0.9141], ["O", 0.7161, 0.3574, 0.5571], ["O", 0.3373, 0.6733, 0.9664], ["O", 0.0321, 0.5568, 0.5577], ["O", 0.1305, 0.2934, 0.8225], ["Nb", 0.2314, 0.9998, 0.8948], ["Nb", 0.8424, 0.0286, 0.941], ["O", 0.1543, 0.3807, 0.5572], ["Nb", 0.5095, 0.5804, 0.8025], ["O", 0.9076, 0.0974, 0.8623], ["Nb", 0.8428, 0.859, 0.5805], ["O", 0.6533, 0.7151, 0.9135], ["O", 0.4417, 0.8217, 0.5962], ["Nb", 0.1992, 0.6314, 0.8952], ["O", 0.313, 0.256, 0.8501], ["B", 0.2747, 0.9957, 0.5747], ["O", 0.2569, 0.1322, 0.9171], ["O", 0.7061, 0.1475, 0.8863], ["Nb", 0.5991, 0.6183, 0.672], ["O", 0.7038, 0.8404, 0.9628], ["O", 0.476, 0.552, 0.7686], ["Nb", 0.3914, 0.3072, 0.5851], ["Nb", 0.1653, 0.5173, 0.5827], ["Nb", 0.3808, 0.1501, 0.7], ["O", 0.8176, 0.5001, 0.5932], ["Nb", 0.0035, 0.1884, 0.5802], ["O", 0.5235, 0.4081, 0.6675], ["O", 0.8011, 0.6563, 0.9657], ["O", 0.8289, 0.3311, 0.8522], ["O", 0.4794, 0.9441, 0.5583], ["O", 0.3054, 0.5549, 0.6043], ["O", 0.1154, 0.7146, 0.8783], ["O", 0.4044, 0.0026, 0.8888], ["O", 0.5827, 0.3175, 0.594], ["O", 0.0761, 0.5311, 0.8369], ["O", 0.3015, 0.5851, 0.871], ["B", 0.5896, 0.1768, 0.9534], ["O", 0.5763, 0.2377, 0.8404], ["O", 0.5287, 0.5451, 0.867], ["O", 0.5811, 0.8449, 0.8765], ["O", 0.8335, 0.3918, 0.9289], ["O", 0.5077, 0.4302, 0.8161], ["O", 0.535, 0.3184, 0.8847], ["O", 0.4298, 0.911, 0.6404], ["O", 0.945, 0.7552, 0.7936], ["O", 0.5139, 0.0612, 0.9667], ["O", 0.2635, 0.016, 0.7188], ["O", 0.6257, 0.477, 0.9306], ["O", 0.3356, 0.6883, 0.5594], ["O", 0.1213, 0.6474, 0.6002], ["Nb", 0.1923, 0.4619, 0.8402], ["Nb", 0.5014, 0.6539, 0.8901], ["O", 0.3755, 0.242, 0.6235], ["O", 0.7433, 0.4717, 0.8411], ["O", 0.6847, 0.7297, 0.8125], ["O", 0.0261, 0.3457, 0.5985], ["O", 0.9379, 0.7181, 0.8464], ["Nb", 0.3896, 0.7195, 0.6295], ["B", 0.7145, 0.3343, 0.843], ["B", 0.7053, 0.389, 0.5807], ["O", 0.4015, 0.3195, 0.7211], ["O", 0.1356, 0.8704, 0.9187], ["O", 0.126, 0.0252, 0.8689], ["O", 0.1836, 0.8737, 0.5619], ["O", 0.3021, 0.0011, 0.5997], ["O", 0.5168, 0.6046, 0.7044], ["Nb", 0.2799, 0.522, 0.9459], ["O", 0.2037, 0.2342, 0.5885], ["O", 0.9503, 0.4652, 0.9678], ["O", 0.5277, 0.6984, 0.6484], ["O", 0.7704, 0.7241, 0.6785], ["Nb", 0.4996, 0.3571, 0.8513], ["Nb", 0.56, 0.9735, 0.8968], ["Nb", 0.6589, 0.655, 0.9476], ["O", 0.9947, 0.0215, 0.9682], ["O", 0.3395, 0.1297, 0.5618], ["O", 0.0115, 0.454, 0.8849], ["O", 0.8704, 0.7107, 0.5577]]}, "structure_after_r2scan": {"lattice_angstrom": [[9.567, 5.524, 0.0], [-9.567, 5.524, 0.0], [0.0, 0.0, 53.498]], "sites_fractional": [["Ga", 0.0003, 0.5054, 0.5242], ["Ga", 0.1688, 0.8386, 0.526], ["Ga", 0.0001, 0.0025, 0.525], ["Ga", 0.1656, 0.3413, 0.524], ["Ga", 0.3343, 0.6711, 0.5244], ["Ga", 0.3339, 0.1627, 0.5253], ["Ga", 0.4945, 0.4925, 0.5248], ["Ga", 0.6701, 0.8336, 0.5237], ["Ga", 0.4985, 0.9925, 0.5255], ["Ga", 0.6699, 0.3338, 0.5242], ["Ga", 0.8352, 0.6693, 0.524], ["Ga", 0.8351, 0.1676, 0.5237], ["N", 0.1691, 0.6732, 0.5125], ["N", 0.3356, 0.9999, 0.5127], ["N", 0.1699, 0.1722, 0.514], ["N", 0.3351, 0.5041, 0.5127], ["N", 0.5035, 0.8311, 0.5119], ["N", 0.4996, 0.3289, 0.5129], ["N", 0.6628, 0.6603, 0.5132], ["N", 0.8354, 0.0014, 0.5116], ["N", 0.6645, 0.1628, 0.5134], ["N", 0.8338, 0.5028, 0.5119], ["N", 0.0033, 0.838, 0.5125], ["N", 0.9983, 0.338, 0.5117], ["Ga", 0.1671, 0.6682, 0.4763], ["Ga", 0.3335, 0.9996, 0.4764], ["Ga", 0.1672, 0.1673, 0.4767], ["Ga", 0.3339, 0.5011, 0.4761], ["Ga", 0.5005, 0.8331, 0.4759], ["Ga", 0.4999, 0.3324, 0.4763], ["Ga", 0.666, 0.6654, 0.4763], ["Ga", 0.8339, 0.0003, 0.4758], ["Ga", 0.6659, 0.1655, 0.4765], ["Ga", 0.8338, 0.5007, 0.4759], ["Ga", 0.0012, 0.8343, 0.4763], ["Ga", 0.9996, 0.3342, 0.4758], ["N", 0.0, 0.5, 0.464], ["N", 0.1667, 0.8333, 0.464], ["N", 0.0, 0.0, 0.464], ["N", 0.1667, 0.3333, 0.464], ["N", 0.3333, 0.6667, 0.464], ["N", 0.3333, 0.1667, 0.464], ["N", 0.5, 0.5, 0.464], ["N", 0.6667, 0.8333, 0.464], ["N", 0.5, 0.0, 0.464], ["N", 0.6667, 0.3333, 0.464], ["N", 0.8333, 0.6667, 0.464], ["N", 0.8333, 0.1667, 0.464], ["Ga", 0.0, 0.5, 0.4274], ["Ga", 0.1667, 0.8333, 0.4274], ["Ga", 0.0, 0.0, 0.4274], ["Ga", 0.1667, 0.3333, 0.4274], ["Ga", 0.3333, 0.6667, 0.4274], ["Ga", 0.3333, 0.1667, 0.4274], ["Ga", 0.5, 0.5, 0.4274], ["Ga", 0.6667, 0.8333, 0.4274], ["Ga", 0.5, 0.0, 0.4274], ["Ga", 0.6667, 0.3333, 0.4274], ["Ga", 0.8333, 0.6667, 0.4274], ["Ga", 0.8333, 0.1667, 0.4274], ["N", 0.1667, 0.6667, 0.4154], ["N", 0.3333, 1.0, 0.4154], ["N", 0.1667, 0.1667, 0.4154], ["N", 0.3333, 0.5, 0.4154], ["N", 0.5, 0.8333, 0.4154], ["N", 0.5, 0.3333, 0.4154], ["N", 0.6667, 0.6667, 0.4154], ["N", 0.8333, 1.0, 0.4154], ["N", 0.6667, 0.1667, 0.4154], ["N", 0.8333, 0.5, 0.4154], ["N", 0.0, 0.8333, 0.4154], ["N", 1.0, 0.3333, 0.4154], ["Ga", 0.1667, 0.6667, 0.3788], ["Ga", 0.3333, 1.0, 0.3788], ["Ga", 0.1667, 0.1667, 0.3788], ["Ga", 0.3333, 0.5, 0.3788], ["Ga", 0.5, 0.8333, 0.3788], ["Ga", 0.5, 0.3333, 0.3788], ["Ga", 0.6667, 0.6667, 0.3788], ["Ga", 0.8333, 1.0, 0.3788], ["Ga", 0.6667, 0.1667, 0.3788], ["Ga", 0.8333, 0.5, 0.3788], ["Ga", 0.0, 0.8333, 0.3788], ["Ga", 1.0, 0.3333, 0.3788], ["N", 0.0, 0.5, 0.3669], ["N", 0.1667, 0.8333, 0.3669], ["N", 0.0, 0.0, 0.3669], ["N", 0.1667, 0.3333, 0.3669], ["N", 0.3333, 0.6667, 0.3669], ["N", 0.3333, 0.1667, 0.3669], ["N", 0.5, 0.5, 0.3669], ["N", 0.6667, 0.8333, 0.3669], ["N", 0.5, 0.0, 0.3669], ["N", 0.6667, 0.3333, 0.3669], ["N", 0.8333, 0.6667, 0.3669], ["N", 0.8333, 0.1667, 0.3669], ["Ga", 0.0, 0.5, 0.3303], ["Ga", 0.1667, 0.8333, 0.3303], ["Ga", 0.0, 0.0, 0.3303], ["Ga", 0.1667, 0.3333, 0.3303], ["Ga", 0.3333, 0.6667, 0.3303], ["Ga", 0.3333, 0.1667, 0.3303], ["Ga", 0.5, 0.5, 0.3303], ["Ga", 0.6667, 0.8333, 0.3303], ["Ga", 0.5, 0.0, 0.3303], ["Ga", 0.6667, 0.3333, 0.3303], ["Ga", 0.8333, 0.6667, 0.3303], ["Ga", 0.8333, 0.1667, 0.3303], ["N", 0.1667, 0.6667, 0.3183], ["N", 0.3333, 1.0, 0.3183], ["N", 0.1667, 0.1667, 0.3183], ["N", 0.3333, 0.5, 0.3183], ["N", 0.5, 0.8333, 0.3183], ["N", 0.5, 0.3333, 0.3183], ["N", 0.6667, 0.6667, 0.3183], ["N", 0.8333, 1.0, 0.3183], ["N", 0.6667, 0.1667, 0.3183], ["N", 0.8333, 0.5, 0.3183], ["N", 0.0, 0.8333, 0.3183], ["N", 1.0, 0.3333, 0.3183], ["H", 0.3333, 1.0, 0.2992], ["H", 0.1667, 0.1667, 0.2992], ["H", 0.3333, 0.5, 0.2992], ["H", 0.5, 0.8333, 0.2992], ["H", 0.6667, 0.6667, 0.2992], ["H", 0.6667, 0.1667, 0.2992], ["H", 0.8333, 0.5, 0.2992], ["H", 0.0, 0.8333, 0.2992], ["H", 1.0, 0.3333, 0.2992], ["Ga", 0.9955, 0.4954, 0.0005], ["Ga", 0.1627, 0.8333, 1.0], ["Ga", 0.9991, 0.0019, 0.0017], ["Ga", 0.1675, 0.3324, 0.0007], ["Ga", 0.3336, 0.668, 0.0003], ["Ga", 0.3256, 0.1592, 0.9982], ["Ga", 0.4975, 0.5005, 0.0005], ["Ga", 0.6704, 0.8339, 0.9987], ["Ga", 0.5026, 0.006, 0.9999], ["Ga", 0.6708, 0.33, 0.001], ["Ga", 0.8328, 0.6662, 0.0004], ["Ga", 0.8356, 0.1634, 0.9997], ["N", 0.1639, 0.6653, 0.011], ["N", 0.3321, 0.9979, 0.0118], ["N", 0.1677, 0.168, 0.0127], ["N", 0.3334, 0.5011, 0.0125], ["N", 0.5031, 0.8365, 0.0103], ["N", 0.4987, 0.3297, 0.0094], ["N", 0.665, 0.6661, 0.0119], ["N", 0.8305, 0.9969, 0.0127], ["N", 0.6716, 0.1665, 0.0129], ["N", 0.8309, 0.4999, 0.0125], ["N", 0.9963, 0.8323, 0.0126], ["N", 0.0005, 0.3308, 0.012], ["Ga", 0.1662, 0.6667, 0.0482], ["Ga", 0.3331, 0.9999, 0.0482], ["Ga", 0.1672, 0.1671, 0.0488], ["Ga", 0.3331, 0.5, 0.0488], ["Ga", 0.5013, 0.8343, 0.0479], ["Ga", 0.4993, 0.3322, 0.0478], ["Ga", 0.6668, 0.6673, 0.0484], ["Ga", 0.8325, 0.9995, 0.0487], ["Ga", 0.6677, 0.1663, 0.0489], ["Ga", 0.833, 0.5003, 0.0488], ["Ga", 0.9994, 0.8331, 0.0488], ["Ga", 0.9999, 0.3324, 0.0485], ["N", 0.0, 0.5, 0.0605], ["N", 0.1667, 0.8333, 0.0605], ["N", 0.0, 0.0, 0.0605], ["N", 0.1667, 0.3333, 0.0605], ["N", 0.3333, 0.6667, 0.0605], ["N", 0.3333, 0.1667, 0.0605], ["N", 0.5, 0.5, 0.0605], ["N", 0.6667, 0.8333, 0.0605], ["N", 0.5, 0.0, 0.0605], ["N", 0.6667, 0.3333, 0.0605], ["N", 0.8333, 0.6667, 0.0605], ["N", 0.8333, 0.1667, 0.0605], ["Ga", 0.0, 0.5, 0.0971], ["Ga", 0.1667, 0.8333, 0.0971], ["Ga", 0.0, 0.0, 0.0971], ["Ga", 0.1667, 0.3333, 0.0971], ["Ga", 0.3333, 0.6667, 0.0971], ["Ga", 0.3333, 0.1667, 0.0971], ["Ga", 0.5, 0.5, 0.0971], ["Ga", 0.6667, 0.8333, 0.0971], ["Ga", 0.5, 0.0, 0.0971], ["Ga", 0.6667, 0.3333, 0.0971], ["Ga", 0.8333, 0.6667, 0.0971], ["Ga", 0.8333, 0.1667, 0.0971], ["N", 0.1667, 0.6667, 0.1091], ["N", 0.3333, 1.0, 0.1091], ["N", 0.1667, 0.1667, 0.1091], ["N", 0.3333, 0.5, 0.1091], ["N", 0.5, 0.8333, 0.1091], ["N", 0.5, 0.3333, 0.1091], ["N", 0.6667, 0.6667, 0.1091], ["N", 0.8333, 1.0, 0.1091], ["N", 0.6667, 0.1667, 0.1091], ["N", 0.8333, 0.5, 0.1091], ["N", 0.0, 0.8333, 0.1091], ["N", 1.0, 0.3333, 0.1091], ["Ga", 0.1667, 0.6667, 0.1456], ["Ga", 0.3333, 1.0, 0.1456], ["Ga", 0.1667, 0.1667, 0.1456], ["Ga", 0.3333, 0.5, 0.1456], ["Ga", 0.5, 0.8333, 0.1456], ["Ga", 0.5, 0.3333, 0.1456], ["Ga", 0.6667, 0.6667, 0.1456], ["Ga", 0.8333, 1.0, 0.1456], ["Ga", 0.6667, 0.1667, 0.1456], ["Ga", 0.8333, 0.5, 0.1456], ["Ga", 0.0, 0.8333, 0.1456], ["Ga", 1.0, 0.3333, 0.1456], ["N", 0.0, 0.5, 0.1576], ["N", 0.1667, 0.8333, 0.1576], ["N", 0.0, 0.0, 0.1576], ["N", 0.1667, 0.3333, 0.1576], ["N", 0.3333, 0.6667, 0.1576], ["N", 0.3333, 0.1667, 0.1576], ["N", 0.5, 0.5, 0.1576], ["N", 0.6667, 0.8333, 0.1576], ["N", 0.5, 0.0, 0.1576], ["N", 0.6667, 0.3333, 0.1576], ["N", 0.8333, 0.6667, 0.1576], ["N", 0.8333, 0.1667, 0.1576], ["Ga", 0.0, 0.5, 0.1942], ["Ga", 0.1667, 0.8333, 0.1942], ["Ga", 0.0, 0.0, 0.1942], ["Ga", 0.1667, 0.3333, 0.1942], ["Ga", 0.3333, 0.6667, 0.1942], ["Ga", 0.3333, 0.1667, 0.1942], ["Ga", 0.5, 0.5, 0.1942], ["Ga", 0.6667, 0.8333, 0.1942], ["Ga", 0.5, 0.0, 0.1942], ["Ga", 0.6667, 0.3333, 0.1942], ["Ga", 0.8333, 0.6667, 0.1942], ["Ga", 0.8333, 0.1667, 0.1942], ["N", 0.1667, 0.6667, 0.2062], ["N", 0.3333, 1.0, 0.2062], ["N", 0.1667, 0.1667, 0.2062], ["N", 0.3333, 0.5, 0.2062], ["N", 0.5, 0.8333, 0.2062], ["N", 0.5, 0.3333, 0.2062], ["N", 0.6667, 0.6667, 0.2062], ["N", 0.8333, 1.0, 0.2062], ["N", 0.6667, 0.1667, 0.2062], ["N", 0.8333, 0.5, 0.2062], ["N", 0.0, 0.8333, 0.2062], ["N", 1.0, 0.3333, 0.2062], ["H", 0.3333, 1.0, 0.2252], ["H", 0.1667, 0.1667, 0.2252], ["H", 0.3333, 0.5, 0.2252], ["H", 0.5, 0.8333, 0.2252], ["H", 0.6667, 0.6667, 0.2252], ["H", 0.6667, 0.1667, 0.2252], ["H", 0.8333, 0.5, 0.2252], ["H", 0.0, 0.8333, 0.2252], ["H", 1.0, 0.3333, 0.2252], ["O", 0.9952, 0.0128, 0.5594], ["O", 0.8802, 0.0219, 0.5994], ["O", 0.9928, 0.9591, 0.8232], ["O", 0.6447, 0.4554, 0.7309], ["O", 0.5808, 0.179, 0.9286], ["O", 0.962, 0.8018, 0.5993], ["Nb", 0.9684, 0.6554, 0.5838], ["O", 0.1942, 0.3541, 0.9662], ["O", 0.4973, 0.5346, 0.9654], ["O", 0.7027, 0.299, 0.966], ["B", 0.624, 0.5993, 0.6138], ["O", 0.226, 0.6291, 0.6465], ["Nb", 0.9092, 0.206, 0.8805], ["O", 0.3629, 0.5374, 0.8185], ["O", 0.6563, 0.9466, 0.9249], ["Nb", 0.5442, 0.3601, 0.6353], ["Nb", 0.3715, 0.0446, 0.6333], ["O", 0.868, 0.1735, 0.5574], ["B", 0.8425, 0.383, 0.9539], ["Nb", 0.0834, 0.1014, 0.8475], ["Nb", 0.1273, 0.9803, 0.9466], ["O", 0.5587, 0.1977, 0.6397], ["O", 0.114, 0.2762, 0.8668], ["O", 0.8218, 0.4908, 0.8866], ["O", 0.8333, 0.1303, 0.9657], ["O", 0.4856, 0.0949, 0.7025], ["O", 0.7058, 0.8404, 0.5571], ["O", 0.6837, 0.7181, 0.6009], ["O", 0.3812, 0.7211, 0.9063], ["Nb", 0.4871, 0.4475, 0.7299], ["O", 0.1466, 0.5069, 0.9268], ["O", 0.2749, 0.1244, 0.9652], ["O", 0.4408, 0.4175, 0.5577], ["O", 0.9442, 0.9364, 0.927], ["O", 0.4996, 0.4788, 0.6077], ["O", 0.127, 0.8442, 0.9668], ["Nb", 0.6789, 0.3608, 0.9109], ["Nb", 0.9326, 0.5147, 0.8589], ["Nb", 0.896, 0.7606, 0.8164], ["O", 0.6783, 0.574, 0.6353], ["O", 0.3875, 0.4935, 0.9167], ["O", 0.2805, 0.0475, 0.6614], ["B", 0.4144, 0.8182, 0.5716], ["O", 0.9173, 0.1554, 0.9132], ["O", 0.7071, 0.3535, 0.5571], ["O", 0.3375, 0.6598, 0.9658], ["O", 0.0211, 0.5521, 0.5577], ["O", 0.1378, 0.2532, 0.822], ["Nb", 0.2235, 0.9585, 0.8949], ["Nb", 0.8398, 0.011, 0.9412], ["O", 0.1501, 0.38, 0.557], ["Nb", 0.5128, 0.5362, 0.8009], ["O", 0.9047, 0.0554, 0.8621], ["Nb", 0.8362, 0.8548, 0.5805], ["O", 0.6529, 0.6923, 0.9132], ["O", 0.4313, 0.8163, 0.5962], ["Nb", 0.1964, 0.5901, 0.8942], ["O", 0.3136, 0.2143, 0.851], ["B", 0.2648, 0.9937, 0.5737], ["O", 0.2477, 0.0969, 0.9163], ["O", 0.7015, 0.1007, 0.8843], ["Nb", 0.5917, 0.6137, 0.6714], ["O", 0.7016, 0.8255, 0.9633], ["O", 0.4747, 0.502, 0.7679], ["Nb", 0.3833, 0.3023, 0.5852], ["Nb", 0.1602, 0.5155, 0.5825], ["Nb", 0.3314, 0.0978, 0.6991], ["O", 0.8024, 0.4906, 0.5939], ["Nb", 0.9949, 0.1842, 0.5807], ["O", 0.5165, 0.401, 0.6674], ["O", 0.806, 0.6467, 0.9657], ["O", 0.8297, 0.2889, 0.8517], ["O", 0.4703, 0.94, 0.5582], ["O", 0.2981, 0.5496, 0.6043], ["O", 0.1192, 0.6811, 0.8781], ["O", 0.3983, 0.9625, 0.8904], ["O", 0.5693, 0.3045, 0.5938], ["O", 0.0783, 0.489, 0.8354], ["O", 0.3, 0.5433, 0.8699], ["B", 0.5946, 0.1691, 0.9535], ["O", 0.5762, 0.1973, 0.8406], ["O", 0.5288, 0.5067, 0.8664], ["O", 0.5741, 0.8042, 0.8754], ["O", 0.8414, 0.3766, 0.9288], ["O", 0.5073, 0.3858, 0.8159], ["O", 0.5468, 0.2914, 0.8845], ["O", 0.4037, 0.902, 0.6396], ["O", 0.9671, 0.7397, 0.7901], ["O", 0.5147, 0.0553, 0.9669], ["O", 0.2102, 0.9592, 0.7168], ["O", 0.6375, 0.4669, 0.9302], ["O", 0.3269, 0.6849, 0.5593], ["O", 0.1139, 0.6448, 0.5998], ["Nb", 0.1985, 0.4244, 0.8388], ["Nb", 0.4989, 0.6156, 0.8894], ["O", 0.3635, 0.2391, 0.6239], ["O", 0.7474, 0.4303, 0.8395], ["O", 0.6949, 0.6813, 0.8093], ["O", 0.0184, 0.343, 0.598], ["O", 0.9512, 0.6763, 0.8421], ["Nb", 0.3769, 0.7146, 0.6298], ["B", 0.7143, 0.2925, 0.8426], ["B", 0.6924, 0.3798, 0.5808], ["O", 0.3612, 0.271, 0.7188], ["O", 0.1208, 0.8362, 0.919], ["O", 0.1208, 0.9807, 0.8683], ["O", 0.1766, 0.8716, 0.561], ["O", 0.2896, 0.0007, 0.5988], ["O", 0.5001, 0.5711, 0.7041], ["Nb", 0.2881, 0.5061, 0.9459], ["O", 0.1951, 0.2312, 0.5884], ["O", 0.955, 0.4595, 0.9676], ["O", 0.5124, 0.6926, 0.6493], ["O", 0.7579, 0.73, 0.6798], ["Nb", 0.4998, 0.3183, 0.8509], ["Nb", 0.5544, 0.9326, 0.8961], ["Nb", 0.6638, 0.6438, 0.9473], ["O", 0.9965, 0.0177, 0.9676], ["O", 0.331, 0.1273, 0.561], ["O", 0.0145, 0.4166, 0.8837], ["O", 0.8617, 0.7038, 0.5578]]}, "definitions": "The barrier for holes is the channel's valence edge less the insulator's, and that for electrons is the insulator's conduction edge less the channel's. By our own rule, the glass's valence edge passes over one filled level for every 20 anions, which in oxides usually puts it 0.2 to 0.7 eV under the highest, and with nitrogen can put it further. Its conduction edge passes over up to as many empty levels that are spread over fewer than ten atoms.", "run_times": ["r²SCAN and HSE06 on the channel's crystal (4 atoms): 11 s on 16 vCPUs (Intel Xeon).", "melt, quench and vibrations of the glass with PET-MAD, 6 runs (99 atoms): 1,701 to 2,218 s each on 4 vCPUs (AMD EPYC).", "r²SCAN relaxation of the glass in the DFT code, 6 runs (99 atoms): 185 to 452 s each on 16 vCPUs (AMD EPYC, Intel Xeon).", "levels of the glass in the DFT code, once with HSE06 and twice with dielectric-dependent PBE0, 6 runs (99 atoms): 389 to 555 s each on 16 vCPUs (Intel Xeon).", "melt and quench of the insulator on the channel with PET-MAD, 10 runs (289 atoms): 1,001 to 1,635 s each on 16 vCPUs (AMD EPYC, Intel Xeon).", "r²SCAN relaxation of the stack in the DFT code, 10 runs (379 atoms): 459 to 835 s each on 16 vCPUs (AMD EPYC, Intel Xeon)."]}